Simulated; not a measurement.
{"formula": "C12H8Br2S", "space_group": "Pc", "property": "effective masses", "method": {"name": "r²SCAN+rVV10 without spin–orbit coupling or phonons, as the bare bands' conductivity masses, averaged over each edge's carriers at 300 K", "program": "The DFT code and BoltzTraP2 26.3.1"}, "notes": ["A carrier's mass is the harmonic mean over directions.", "The distance to the next band is the least at one k-point, among the states within 0.1 eV of the edge.", "Coordinates of k are in the reciprocal axes of the conventional cell.", "The remaining notes are on the crystal's structure and ground state.", "In a crystal of molecules, the gap in r²SCAN+rVV10 was typically 35 to 45% narrower than by G₀W₀ in our tests."], "structure": {"cell": {"a": 3.893, "b": 14.541, "c": 9.849, "beta": 96.4}, "sites": [["C", "2a", 0, 0.0071, 0], ["C", "2a", 0.0744, 0.155, 0.4647], ["C", "2a", 0.1368, 0.0772, 0.5451], ["C", "2a", 0.3578, 0.3356, 0.9381], ["C", "2a", 0.5432, 0.3281, 0.0657], ["C", "2a", 0.5586, 0.4856, 0.0248], ["C", "2a", 0.6081, 0.2428, 0.1386], ["C", "2a", 0.6582, 0.417, 0.1145], ["C", "2a", 0.7277, 0.0653, 0.2958], ["C", "2a", 0.7945, 0.0125, 0.8752], ["C", "2a", 0.8103, 0.2341, 0.2582], ["C", "2a", 0.8696, 0.1506, 0.3382], ["H", "2a", 0.0494, 0.0685, 0.0616], ["H", "2a", 0.1877, 0.2205, 0.4988], ["H", "2a", 0.2976, 0.0821, 0.6421], ["H", "2a", 0.4774, 0.183, 0.0912], ["H", "2a", 0.5641, 0.0597, 0.1999], ["H", "2a", 0.6826, 0.078, 0.841], ["H", "2a", 0.8096, 0.429, 0.2117], ["H", "2a", 0.9431, 0.2946, 0.3027], ["S", "2a", 0.325, 0.4463, 0.8774], ["Br", "2a", 0.1606, 0.2396, 0.8298], ["Br", "2a", 0.6646, 0.3895, 0.5454]], "relaxed_in": "r²SCAN+rVV10", "starting_structure": "a measured one from the Crystallography Open Database"}, "values": {"electron_mass_mₑ": 6.3, "electron_masses_by_direction_mₑ": {"along b": 4.2, "along c": 4.7, "normal to the bc plane": 41}, "electron_density_of_states_mass_mₑ": 7.8, "effective_density_of_conduction_states_at_300_K_per_cm3": 5.4e+20, "conduction_bottom_at": "zone-boundary point k = (0.5, 0, 0)", "distance_to_the_next_conduction_band_eV": 0.0, "hole_mass_mₑ": 5.1, "hole_masses_by_direction_mₑ": {"along a": 2.0, "normal to the ab plane": 25, "along b": 25}, "hole_density_of_states_mass_mₑ": 5.4, "effective_density_of_valence_states_at_300_K_per_cm3": 3.2e+20, "valence_top_at": "Γ", "distance_to_the_next_valence_band_eV": 0.0}, "ground_state": {"method": "r²SCAN+rVV10", "program": "dft", "energy_above_hull_meV_per_atom": 215, "magnetic_order": "none"}, "notes_on_the_results": {"on_the_method": {"known_error": "We have no test on crystals of molecules or on bands as narrow as its electrons' and holes', whose masses depend strongly on the functional, and whose real carriers often hop as small polarons."}}, "run_times": {"this_property": ["r²SCAN+rVV10 single point with band energies, 7 runs (46 atoms, 20 k-points): from 9 s (bands at 1 k-point) to 79 s (bands at 320 k-points) on 16 vCPUs (AMD EPYC), summing to 4.7 min.", "BoltzTraP2, band interpolation and Boltzmann transport (46 atoms, 4 bands, 498 irreducible k-points): 12 s on 4 vCPUs (Intel Xeon).", "Together these used 75 vCPU-minutes."]}}